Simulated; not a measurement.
{"formula": "CuC3NH4I", "space_group": "P-1", "property": "band gap under pressure", "method": {"name": "r²SCAN+rVV10, from cells of slightly less and more volume with the shape and atoms relaxed, at 0 K", "program": "dft", "known_error": "In our tests of r²SCAN on nine mostly stiff crystals without moments, the gap's dE/d ln V was on average 1.0 eV from the measured one and its dE/dP 7 meV per GPa, though a soft crystal's error per GPa can be many times that."}, "notes": ["Its molecules, chains or layers are only weakly bound to one another, so the modulus, and any slope per GPa, is rough.", "The slopes leave out spin–orbit coupling, which can change them.", "The remaining notes are on the crystal's structure and ground state.", "Another structure of this formula may hold other molecules, as an isomer does, and then isn't a form of the same compound.", "r²SCAN binds monovalent Cu in halides too weakly against divalent Cu and the metal, by 0.3 to 0.5 eV for each Cu atom in our tests against measurement. So it makes the real CuCl, CuBr and CuI unstable, and halides with less Cu too stable.", "r²SCAN+rVV10 puts Cu's and Ag's filled d levels too high, so such a compound's gap is typically 0.6 to 1.1 eV too narrow, and can close."], "caution": "Some of these results are doubtful; see the notes after them.", "values": {"gap_slope_with_pressure_meV_per_GPa": -28.7, "gap_slope_with_log_volume_eV": 0.46, "least_direct_gap_slope_with_log_volume_eV": -0.41, "hydrostatic_bulk_modulus_GPa": 16.1}, "structure": {"cell": {"a": 4.204, "b": 7.983, "c": 8.173, "alpha": 111.43, "beta": 102.87, "gamma": 93.07}, "sites": [["N", "2i", 0.1155, 0.1502, 0.1651], ["H", "2i", 0.1502, -0.0078, 0.7299], ["H", "2i", 0.2705, 0.4176, 0.032], ["H", "2i", 0.3819, 0.6455, 0.8532], ["H", "2i", 0.5077, 0.2731, 0.9037], ["Cu", "2i", 0.2769, 0.3587, 0.404], ["C", "2i", 0.0817, 0.9958, 0.8513], ["C", "2i", 0.1998, 0.1461, 0.0137], ["C", "2i", 0.4131, 0.3055, 0.0239], ["I", "2i", 0.1716, 0.6832, 0.407]], "relaxed_in": "r²SCAN+rVV10", "starting_structure": "a measured one from the Crystallography Open Database"}, "ground_state": {"method": "r²SCAN+rVV10", "program": "dft", "energy_above_hull_meV_per_atom": 189, "band_gap_eV": 1.12, "band_gap_with_spin_orbit_eV": 1.06, "magnetic_order": "none"}, "notes_on_the_results": {"notes": ["With 2% less and more volume (steps of 0.02 in ln V), and the shape and atoms relaxed, the pressure changes by +0.35 and −0.30 GPa, which is a bulk modulus of 16.1 GPa. Each 1% of volume changes a by 0.26%, b by 0.60% and c by 0.31%, and the angles too.", "The r²SCAN+rVV10 gap changes by −11 meV when squeezed and by +8 meV when stretched, so dE/d ln V is 0.46 eV and dE/dP is −28.7 meV per GPa.", "The least direct gap changes by +7 meV when squeezed and by −9 meV when stretched, so its dE/d ln V is −0.41 eV and its dE/dP is 25.4 meV per GPa.", "A slope of under 1 eV in the volume is within the method's error, so even its sign is unsure.", "The remaining notes are on the crystal's structure and ground state.", "Its volume ends 6% smaller than in the measured structure from which it began. The calculation leaves out thermal and zero-point expansion.", "Another structure of this formula, a measured one (COD 7217320) in space group Pcca, lies 5 meV per atom below the crystal."]}, "run_times": {"this_property": ["r²SCAN+rVV10 relaxation in a fixed cell, 11 runs (20 atoms, 168 k-points): from 16 s (1 step) to 53 s (9 steps) on 16 vCPUs, summing to 6.4 min.", "r²SCAN+rVV10 single point with band energies, 3 runs (20 atoms, 48 k-points, bands at 82 k-points): 11 to 13 s each on 16 vCPUs (AMD EPYC), summing to 36 s.", "Together these used 1.9 vCPU-hours."]}}